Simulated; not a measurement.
{"formula": "NiPdS2", "space_group": "P-4m2", "property": "plasma frequency and Fermi velocity", "method": {"name": "r²SCAN", "program": "The DFT code and BoltzTraP2 26.3.1", "known_error": "In our tests on 28 metals, its plasma frequencies missed the measured ones by 13% in the median and were mostly too high, most of all in the magnets Fe and FeSn, at 1.7 and 2.6 times the measured."}, "notes": ["BoltzTraP2 interpolated the bands from 363 irreducible k-points. The sums over the Fermi surface are at 300 K, without spin–orbit coupling. The plasma frequency is Drude's, unscreened. All electrons are taken to have one mean free path λ, which isn't calculated. Correlations that make electrons heavier are left out."], "caution": "Some of these results are doubtful; see the notes after them.", "structure": {"cell": {"a": 3.379, "c": 12.022}, "sites": [["Ni", "2g", 0, 0.5, 0.118], ["Pd", "2g", 0, 0.5, 0.6319], ["S", "1a", 0, 0, 0], ["S", "1d", 0, 0, 0.5], ["S", "2e", 0, 0, 0.2349]], "relaxed_in": "r²SCAN", "starting_structure": "a calculated one, made by putting other elements into a structure from the Materials Project or the Crystallography Open Database and relaxing it with the learned potential PET-OMat"}, "values": {"plasma_frequency_eV": 0.5, "rms_fermi_velocity_1e5_m_per_s": 1.21, "resistivity_times_mean_free_path_1e-16_ohm_m2": 276, "lowest_plasma_frequency_eV": 0.5, "highest_plasma_frequency_eV": 0.51, "resistivity_times_mean_free_path_along_best_axis_1e-16_ohm_m2": 272, "resistivity_times_mean_free_path_along_worst_axis_1e-16_ohm_m2": 278}, "ground_state": {"method": "r²SCAN", "program": "dft", "energy_above_hull_meV_per_atom": 42, "magnetic_order": "none"}, "notes_on_the_results": {"notes": ["The plasma frequency is 0.50 eV in the ab plane and 0.51 along c, with a root mean square of 0.50. On their own k-mesh, these sums have 0.11 states per eV and atom at the Fermi level.", "The resistivity times λ is 278 × 10⁻¹⁶ Ω m² in the ab plane and 272 along c, with a harmonic mean of 276.", "In this method it has few carriers, whose number rests on a slight overlap of the bands, so these figures are only rough.", "The remaining notes are on the crystal's structure and ground state.", "The ground state's bands, in r²SCAN, touch or overlap only slightly, and that functional can close a real gap."]}, "run_times": {"this_property": ["r²SCAN single point with band energies, 2 runs (8 atoms, 324 k-points): 20 s (bands at 70 k-points) and 24 s (bands at 162 k-points) on 4 vCPUs (AMD EPYC).", "r²SCAN single point with band energies, 3 runs (8 atoms, 324 k-points): from 11 s (bands at 320 k-points) to 14 s (bands at 363 k-points) on 16 vCPUs (AMD EPYC), summing to 36 s.", "BoltzTraP2, band interpolation and Boltzmann transport, 3 runs (8 atoms, 6 bands): from 3 s (70 irreducible k-points) to 4 s (363 irreducible k-points) on 4 vCPUs (AMD EPYC), summing to 11 s.", "Together these used 13 vCPU-minutes."]}}